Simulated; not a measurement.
{"step": "C• + H₂ → C–H + H", "site": "a dangling bond on C, backed by three C", "place": "0.7 Å into the diamond from interface 1, diamond(111) under SiO₂", "stack": "SiO₂ on diamond(111)", "series": ["a molecule that passivates one dangling bond and frees an H atom (at H202, a dangling bond on C, backed by three C) in a stack of SiO₂ on diamond(111), by the molecule", "the step X• + H₂ → X–H + H (X is the site's own atom), at the dangling bonds in a stack of SiO₂ on diamond(111)"], "model": "The clean cell has 294 atoms and is 10.1 × 11.0 Å in the plane. It repeats 10 Å of diamond and 10 Å of amorphous SiO₂, with no vacuum. In the plane the diamond has r²SCAN's lattice constant (a = 3.560 Å). The film is one small, fully bonded network of about 2.2 g/cm³, which stands in for the glass. Each face has 18 C–O bonds to the film. In r²SCAN the oxide's conduction band lies under the diamond's. The cell is one of 48 networks that were annealed by switching bonds under a model of springs, with four H atoms on chosen sorts of site. The learned potential PET-MAD relaxed the lowest, and r²SCAN chose among eight for a low energy, a clean gap, a small field in the channel and a usual density. The cell was aged until 47 anneals and pushes with PET-MAD proposed nothing that r²SCAN put 0.01 eV lower. r²SCAN then relaxed its atoms and its period. A real interface has many local structures, and this is only one.", "method": "Plane-wave PAW DFT in our DFT code, with waves that fade out about a cutoff of 510 eV and end at 561, the one k-point (¼, ¼, ¼) and 0.01 eV of Gaussian smearing. A model of springs sketched routes for this step, with its possible partners and the sides from which they meet. PET-MAD and another learned potential followed those, and proposed 3 routes. The meta-GGA r²SCAN took a single point at each one's top, and relaxed the ends of the lowest 1, with all atoms free in a fixed lattice. It ran a climbing-image nudged elastic band of five inner images on 1 of them. The screened hybrid HSE06 then relaxed that route's ends and band again. The values in the double range-separated hybrid HISS and the long-range corrected hybrid LC-ωPBE are single points on HSE06's structures. The values in r²SCAN+rVV10 and the GGA RPBE are single points on r²SCAN's structures. The periodic images of each stage's fitted dipole are removed by this study's own model of layered dielectrics. Every functional's start, top and end were solved with a search for lower electronic states. This is one step at one site of one model, and another mechanism can be lower. The energies have no vibrations, tunnelling or temperature.", "known_errors": "Against 10 measured activation energies of H₂'s reaction with dangling bonds and of the H's loss, with zero-point terms, HSE06 was 0.35 eV off on average (16% of their size). That missed our marks, but beat predicting no change between like cases. The others' mean misses were: HISS 0.36 eV (17%), r²SCAN 0.39 eV (18%). At the Si and Ge of a channel, its barriers counted from H₂ in the gas were on average 0.33 eV too low (21%), and its energies to free an H atom 0.48 eV too high (18%). Some of the measured barriers count from H₂ dissolved in the oxide, which could move that first error by 0.1 eV (6%) either way. Those are all in Si, SiGe, SiC or SiO₂, and no other material's, passivant's or step's energy was checked. In 162 cases drawn at random, a wider search from another seed found a top over 0.1 eV lower in r²SCAN for 11, by up to 1.05 eV (65% of its barrier). In 124 cases, VASP's r²SCAN barrier on the same structures differed by 0.01 eV on average (0.9%). A site alone was relaxed once from the clean stack's structure, with no search for lower forms. ", "conventions": "The reaction energy is the end's less the start's. Each is this route's own local minimum, with the reactants or the products side by side, and their lowest form can lie well under it. Atoms keep their numbers in the clean stack, but for added ones and the site's own H, which follow those, and z runs across the layers. Each near atom is given in one periodic image, so a bond may cross the cell's edge. An IAO charge is an atom's charge in our DFT code's intrinsic atomic orbitals.", "bonds_in_HSE06": {"broken": ["H295–H296"], "formed": ["C193–H295"]}, "barrier_eV": {"HSE06": 0.6, "HISS": 0.66, "LC-ωPBE": 0.67, "r²SCAN": 0.6, "r²SCAN+rVV10": 0.58, "RPBE": 0.65}, "reverse_barrier_eV": {"HSE06": 0.58, "HISS": 0.68, "LC-ωPBE": 0.74, "r²SCAN": 0.46, "r²SCAN+rVV10": 0.46, "RPBE": 0.43}, "reaction_energy_eV": {"HSE06": 0.02, "HISS": -0.02, "LC-ωPBE": -0.07, "r²SCAN": 0.14, "r²SCAN+rVV10": 0.11, "RPBE": 0.22}, "eV over the neutral dangling bond alone and H₂ in the gas": {"start": {"HSE06": 0.08, "HISS": 0.05, "LC-ωPBE": 0.08, "r²SCAN": -0.01, "r²SCAN+rVV10": -0.13, "RPBE": 0.28}, "top": {"HSE06": 0.67, "HISS": 0.72, "LC-ωPBE": 0.74, "r²SCAN": 0.59, "r²SCAN+rVV10": 0.45, "RPBE": 0.93}, "end": {"HSE06": 0.1, "HISS": 0.04, "LC-ωPBE": 0.0, "r²SCAN": 0.13, "r²SCAN+rVV10": -0.02, "RPBE": 0.5}}, "eV over the neutral passivated site alone and a free H atom": {"start": {"HSE06": 0.04, "HISS": 0.06, "LC-ωPBE": 0.13, "r²SCAN": -0.23, "r²SCAN+rVV10": -0.3, "RPBE": -0.04}, "top": {"HSE06": 0.64, "HISS": 0.72, "LC-ωPBE": 0.8, "r²SCAN": 0.36, "r²SCAN+rVV10": 0.28, "RPBE": 0.61}, "end": {"HSE06": 0.06, "HISS": 0.05, "LC-ωPBE": 0.06, "r²SCAN": -0.09, "r²SCAN+rVV10": -0.19, "RPBE": 0.18}}, "reaction_energy_between_the_separated_parts_eV": {"HSE06": 0.04, "HISS": -0.01, "LC-ωPBE": -0.05, "r²SCAN": 0.22, "r²SCAN+rVV10": 0.17, "RPBE": 0.32}, "agreement_of_the_functionals": {"spread_of_the_barrier": "0.09 eV, or 15% of HSE06's barrier", "all_give_the_reaction_energy_one_sign": false}, "paths": {"HSE06": {"distance_along_it_angstrom": [0.0, 0.6, 1.1, 1.51, 2.07, 2.67, 3.27], "uncorrected_energy_eV": [0.0, 0.04, 0.17, 0.34, 0.6, 0.08, 0.02], "lengths_angstrom": {"C193–H295": [3.03, 2.62, 2.26, 1.97, 1.46, 1.09, 1.08], "H295–H296": [0.74, 0.74, 0.75, 0.75, 0.86, 1.68, 2.27]}}, "r²SCAN": {"distance_along_it_angstrom": [0.0, 0.51, 1.02, 1.49, 2.0, 2.47, 3.12], "uncorrected_energy_eV": [0.0, 0.04, 0.16, 0.37, 0.6, 0.21, 0.14], "lengths_angstrom": {"C193–H295": [2.97, 2.62, 2.26, 1.92, 1.45, 1.1, 1.09], "H295–H296": [0.74, 0.74, 0.75, 0.75, 0.86, 1.52, 2.17]}}}, "hydrogen's_vibrations_in_r²SCAN": {"moving_atoms_with_all_others_held": ["H295", "H296"], "harmonic_modes_per_cm": {"start": [250, 300, 312, 334, 386, 4395], "top": ["987i", 592, 611, 1063, 1068, 2027], "end": [243, 263, 274, 1222, 1224, 3016], "H₂ in the gas": [4437]}, "zero_point_energy_to_add_eV": {"barrier": {"H": -0.038, "D": -0.027}, "top_over_H₂_in_the_gas": {"H": 0.06, "D": 0.04}, "reverse_barrier": {"H": -0.055, "D": -0.039}, "reaction_energy": {"H": 0.016, "D": 0.012}}}, "rates": {"about": "Estimates as (kT/h) exp(−barrier/kT), with any zero-point term above, and with no entropy or tunnelling. They are for atoms that already lie as at that end, so the supply of a reactant isn't in them. A barrier under 0.15 eV has none, nor has a path with no top between its ends, or an end that is held or that lies over a dip. The isotope ratio is from the harmonic partition functions of the modes above. An error of 0.1 eV is a factor of 18 at 125 °C, and of 6 at 400 °C.", "forward at 125 °C": {"log10_per_second": {"HSE06": 5.8, "HISS": 5.0, "LC-ωPBE": 4.9, "r²SCAN": 5.8, "r²SCAN+rVV10": 6.1, "RPBE": 5.2}, "spread_in_decades": 1.2, "rate_over_that_with_D_for_every_moving_H": 2.8}, "forward at 400 °C": {"log10_per_second": {"HSE06": 8.9, "HISS": 8.5, "LC-ωPBE": 8.4, "r²SCAN": 8.9, "r²SCAN+rVV10": 9.1, "RPBE": 8.6}, "spread_in_decades": 0.7, "rate_over_that_with_D_for_every_moving_H": 2.3}, "reverse at 125 °C": {"log10_per_second": {"HSE06": 6.3, "HISS": 5.0, "LC-ωPBE": 4.2, "r²SCAN": 7.8, "r²SCAN+rVV10": 7.8, "RPBE": 8.2}, "spread_in_decades": 4.0, "rate_over_that_with_D_for_every_moving_H": 2.4}, "reverse at 400 °C": {"log10_per_second": {"HSE06": 9.2, "HISS": 8.5, "LC-ωPBE": 8.0, "r²SCAN": 10.1, "r²SCAN+rVV10": 10.1, "RPBE": 10.3}, "spread_in_decades": 2.3, "rate_over_that_with_D_for_every_moving_H": 1.9}}, "electrons_in_HSE06": {"gap of diamond, eV": 5.29, "start": {"iao_charges": {"H295": 0.0, "H296": 0.0, "C193": 0.0}, "hirshfeld_spins": {"C193": 0.61}, "localised orbitals over the valence edge of diamond": [{"eV": -0.18, "spin": "up", "filling": 1.0, "largest_shares": {"C193": 0.42}}, {"eV": 3.27, "spin": "down", "filling": 0.0, "largest_shares": {"C193": 0.56}}]}, "top": {"iao_charges": {"H295": 0.06, "H296": -0.01, "C193": -0.04}, "hirshfeld_spins": {"C193": 0.38, "H296": 0.26, "H295": 0.06}, "localised orbitals over the valence edge of diamond": [{"eV": 0.05, "spin": "up", "filling": 1.0, "largest_shares": {"C193": 0.28, "H296": 0.26, "H295": 0.09}}, {"eV": 2.82, "spin": "down", "filling": 0.0, "largest_shares": {"C193": 0.31, "H296": 0.3, "H295": 0.1}}]}, "end": {"iao_charges": {"H295": 0.19, "H296": 0.02, "C193": -0.15}, "hirshfeld_spins": {"H296": 0.8}, "localised orbitals over the valence edge of diamond": [{"eV": -2.68, "spin": "up", "filling": 1.0, "largest_shares": {"H296": 0.32}}, {"eV": 3.77, "spin": "down", "filling": 0.0, "largest_shares": {"H296": 0.57}}]}}, "ends_in_HSE06": {"start": [{"atom": "H295", "bonds_angstrom": {"H296": 0.744}}, {"atom": "H296", "bonds_angstrom": {"H295": 0.744}}, {"atom": "C193", "bonds_angstrom": {"C174": 1.493, "C172": 1.494, "C176": 1.494}, "bond_angles_degrees": [113.7, 113.8, 114.0]}], "end": [{"atom": "H295", "bonds_angstrom": {"C193": 1.084}}, {"atom": "H296", "bonds_angstrom": {}}, {"atom": "C193", "bonds_angstrom": {"H295": 1.084, "C174": 1.524, "C172": 1.526, "C176": 1.526}, "bond_angles_degrees": [108.6, 108.8, 108.8, 110.1, 110.2, 110.4]}]}, "near_atoms_in_HSE06_angstrom": {"start": {"H296": [-0.12, -0.09, 1.38], "H295": [-0.07, 0.02, 0.65], "C193": [0.0, 0.0, -2.38], "O287": [-1.18, -2.12, -0.79], "O253": [2.46, 0.0, -0.8], "O256": [1.18, 2.15, -0.83], "O272": [-1.26, 2.13, -0.8], "O275": [-2.47, -0.04, -0.82], "O241": [1.33, -2.1, -0.91], "C176": [-1.25, 0.72, -2.75], "C174": [1.25, 0.72, -2.75], "C172": [0.01, -1.45, -2.77], "O246": [0.58, -2.81, 1.34], "C194": [-1.24, -2.17, -2.21], "C181": [-1.26, 2.17, -2.21], "C198": [2.51, 0.0, -2.22], "C182": [1.24, 2.17, -2.23], "C192": [-2.51, -0.01, -2.23], "C190": [1.28, -2.16, -2.28], "O277": [-1.38, 0.58, 3.64], "C156": [-1.26, 0.73, -4.3], "C154": [1.27, 0.73, -4.3], "C152": [0.0, -1.46, -4.3], "C121": [0.0, 1.45, -4.8]}, "top, those over 0.1 Å from the start": {"H296": [0.0, 0.0, 0.0], "H295": [0.0, 0.0, -0.86]}, "end, those over 0.1 Å from the start": {"H296": [-0.09, -0.03, 1.08], "H295": [0.0, -0.01, -1.19], "C193": [0.0, 0.0, -2.28]}}, "run_times": ["r²SCAN relaxation in our DFT code (294 atoms): 35 s on 16 vCPUs (AMD EPYC).", "r²SCAN single point with a search for lower states in our DFT code, 5 runs (293 to 295 atoms): 80 to 485 s each on 16 vCPUs (AMD EPYC, Intel Xeon).", "sketches of the reaction's routes from a model of springs: 4 s on 2 vCPUs (Intel Xeon).", "searches for saddles and their ends with a learned potential, and not DFT (295 atoms): 13 s on one shared H100.", "r²SCAN single point in our DFT code, 3 runs (295 atoms): 54 to 127 s each on 16 vCPUs (AMD EPYC, AMD EPYC 9755, Intel Xeon).", "r²SCAN relaxation of a reaction's end in our DFT code, 3 runs (293 to 295 atoms): 197 to 248 s each on 16 vCPUs (AMD EPYC 9755, Intel Xeon).", "search of the reaction's routes with the learned potential PET-MAD (295 atoms): 1,361 s on 16 vCPUs (AMD EPYC).", "r²SCAN elastic band in our DFT code (295 atoms): 1,228 s on 16 vCPUs (Intel Xeon).", "HSE06 relaxation in our DFT code (294 atoms): 226 s on 16 vCPUs (AMD EPYC).", "HSE06 single point with a search for lower states in our DFT code (294 atoms): 32 s on one H200.", "HSE06 relaxation of a reaction's end in our DFT code, 2 runs (295 atoms): 316 to 1,102 s each on 16 vCPUs (AMD EPYC, Intel Xeon).", "HSE06 elastic band in our DFT code (295 atoms): 9,003 s on 32 vCPUs (Intel Xeon).", "HSE06 single point with a search for lower states in our DFT code, 4 runs (293 to 295 atoms): 30 to 42 s each on one H100.", "HSE06 relaxation of a reaction's end in our DFT code (293 atoms): 22 s on one H100.", "HISS single point with a search for lower states in our DFT code, 4 runs (293 to 295 atoms): 43 to 67 s each on one H100.", "HISS single point with a search for lower states in our DFT code (294 atoms): 50 s on one H200.", "RPBE single point with a search for lower states in our DFT code, 5 runs (293 to 295 atoms): 72 to 181 s each on 16 vCPUs (AMD EPYC, Intel Xeon).", "r²SCAN+rVV10 single point with a search for lower states in our DFT code, 5 runs (293 to 295 atoms): 126 to 263 s each on 16 vCPUs (AMD EPYC, Intel Xeon).", "LC-ωPBE single point with a search for lower states in our DFT code, 4 runs (293 to 295 atoms): 57 to 85 s each on one H100.", "LC-ωPBE single point with a search for lower states in our DFT code (294 atoms): 4,304 s on 16 vCPUs (AMD EPYC 9755).", "r²SCAN displacements of hydrogen in our DFT code, 3 runs (295 atoms): 370 to 698 s each on 16 vCPUs (AMD EPYC, Intel Xeon)."]}